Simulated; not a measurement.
{"formula": "KGeTaS5", "space_group": "P-1", "property": "band gap under pressure", "method": {"name": "r²SCAN, from cells of slightly less and more volume with the shape and atoms relaxed, at 0 K", "program": "dft", "known_error": "In our tests of r²SCAN on nine mostly stiff crystals without moments, the gap's dE/d ln V was on average 1.0 eV from the measured one and its dE/dP 7 meV per GPa, though a soft crystal's error per GPa can be many times that."}, "notes": ["The slopes leave out spin–orbit coupling, which can change them.", "The remaining notes are on the crystal's structure and ground state.", "The gap in r²SCAN is typically 20 to 30% too narrow, by our tests."], "structure": {"cell": {"a": 7.081, "b": 7.014, "c": 9.027, "alpha": 80.05, "beta": 70.37, "gamma": 74.5}, "sites": [["K", "2i", 0.126, 0.4199, 0.2002], ["Ge", "2i", 0.205, 0.9857, 0.8759], ["Ta", "2i", 0.4725, 0.76, 0.4939], ["S", "2i", 0.1168, 0.9477, 0.1422], ["S", "2i", 0.2521, 0.0677, 0.4979], ["S", "2i", 0.2644, 0.5687, 0.4709], ["S", "2i", 0.3479, 0.2416, 0.7966], ["S", "2i", 0.3932, 0.7016, 0.7884]], "relaxed_in": "r²SCAN", "starting_structure": "a calculated one from the Materials Cloud three-dimensional crystals database, as copied in the data set Massive Atomic Diversity"}, "values": {"gap_slope_with_pressure_meV_per_GPa": -108, "gap_slope_with_log_volume_eV": 1.67, "least_direct_gap_slope_with_log_volume_eV": 1.73, "hydrostatic_bulk_modulus_GPa": 15.4}, "ground_state": {"method": "r²SCAN", "program": "dft", "energy_above_hull_meV_per_atom": 0, "band_gap_eV": 1.22, "band_gap_with_spin_orbit_eV": 1.21, "magnetic_order": "none"}, "notes_on_the_results": {"notes": ["With 2% less and more volume (steps of 0.02 in ln V), and the shape and atoms relaxed, the pressure changes by +0.33 and −0.29 GPa, which is a bulk modulus of 15.4 GPa. Each 1% of volume changes a by 0.59%, b by 0.14% and c by 0.44%, and the angles too.", "The r²SCAN gap changes by −36 meV when squeezed and by +31 meV when stretched, so dE/d ln V is 1.67 eV and dE/dP is −108.5 meV per GPa.", "The least direct gap changes by −37 meV when squeezed and by +32 meV when stretched, so its dE/d ln V is 1.73 eV and its dE/dP is −112.0 meV per GPa."]}, "run_times": {"this_property": ["r²SCAN relaxation in a fixed cell, 11 runs (16 atoms, 112 k-points): from 13 s (1 step) to 53 s (7 steps) on 16 vCPUs, summing to 7.0 min.", "r²SCAN single point with band energies, 3 runs (16 atoms): from 11 s (24 k-points, bands at 52 k-points) to 15 s (32 k-points, bands at 76 k-points) on 16 vCPUs (AMD EPYC), summing to 40 s.", "Together these used 2.0 vCPU-hours."]}}